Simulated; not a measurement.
{"formula": "Mg2CoH5", "space_group": "I4mm", "property": "refractive index and optical absorption", "method": {"name": "r²SCAN by independent particles, moved to HSE06's gap, without excitons, local fields, phonons or spin–orbit coupling", "program": "dft"}, "notes": ["The onsets share the error of HSE06's gap. In our tests on eight compounds of Cr, Fe, Co or Ni without moments, HSE06's gap was always wider than the measured one, by 0.5 to 2.3 eV, about as much as it lay above plain r²SCAN's.", "Coordinates of k are in the reciprocal axes of the conventional cell."], "caution": "Some of these results are doubtful; see the notes after them.", "structure": {"cell": {"a": 4.412, "c": 6.574}, "sites": [["Mg", "4b", 0, 0.5, 0], ["Co", "2a", 0, 0, 0.2413], ["H", "2a", 0, 0, 0.0084], ["H", "8c", 0.241, 0.241, 0.2632]], "relaxed_in": "r²SCAN", "starting_structure": "a calculated one from the Alexandria database"}, "values": {"refractive_index_at_long_wavelengths": 2.44, "electronic_permittivity": 5.96, "refractive_index_at_589_nm": 2.67, "refractive_index_at_589_nm_by_polarisation": {"across c": 2.5, "along c": 2.99}, "birefringence_at_long_wavelengths": 0.303, "birefringence_at_589_nm": 0.494, "abbe_number": null, "onset_of_direct_absorption_at_1_per_μm_eV": 2.65, "onset_above_band_gap_eV": 1.62, "onset_of_direct_absorption_at_10_per_μm_eV": 2.71, "direct_absorption_at_589_nm_per_μm": 0, "efficiency_of_an_ideal_solar_cell_0.5_μm_thick_by_direct_absorption_percent": 2.8}, "ground_state": {"method": "r²SCAN", "program": "dft", "energy_above_hull_meV_per_atom": 12, "magnetic_order": "none"}, "notes_on_the_results": {"notes": ["The shift to HSE06's gap, of 1.06 eV, is probably set by d or f levels. It would then be false for the other transitions, and this spectrum far from the real one.", "Every transition is moved up by 1.06 eV, which makes the least direct gap 2.65 eV, as in HSE06. The band gap in HSE06 is 1.03 eV, and without phonons nothing is absorbed between the two.", "The transition across r²SCAN's least direct gap, at a point near k = (0.39, 0.39, 0), is weak: its Kane energy 2|p|²/m is 0.74 eV, as a mean over polarisations (0.07 across c and 2.1 along c). The first transition at that point whose mean Kane energy is 1 eV or more lies 2.04 eV higher. But absorption is strong just above that gap, so the transition across the least direct gap doesn't describe the edge.", "The polarisations' onsets lie close together: their spread, from where one reaches 1 per μm to where all do, is 0.07 eV.", "Up to 10 eV, the mean ε₂, smoothed by 0.1 eV, has peaks of 6.1 at 3.5 eV, 7.0 at 4.8 eV, 7.2 at 6.7 eV and 6.7 at 8.6 eV.", "The mean index rises by 0.3402 from 656 to 486 nm, for an Abbe number of 4.9, which doesn't count, since the crystal absorbs at or near those wavelengths.", "Sunlight (AM1.5G) offers 46.7 mA/cm² above the band gap of 1.03 eV, of which a film 500 nm thick on a mirror, with no reflection at its front, absorbs 4.5 by direct transitions. With only the radiative loss of a perfect absorber with that gap, a film's efficiency would be 2.8%. With so indirect a gap a real film also absorbs with a phonon's help, as silicon does, and could be far more efficient.", "If this gap lies between the filled and the empty d levels of Co, HSE06 may overstate it, since in pyrite it sets such levels over 1 eV farther apart than GW does (Zhang and Jiang, 2021, Front. Chem. 9, 747972). The onsets would then be too high, and the index too low.", "The remaining notes are on the crystal's structure and ground state.", "The crystal lies 12 meV per atom above another structure of this formula, one from the Materials Project in space group P4/nmm.", "In r²SCAN, a gap as narrow as this crystal's is often half the real one, or less."], "on_the_method": {"known_error": "In our test on pyrite, in which so large a shift was set by d levels, this method put the edge of absorption over 1 eV too high."}}, "run_times": {"this_property": ["HSE06 single point with band energies (8 atoms, 6×6×6 k-mesh, bands at 1 k-point): 12 s on 16 vCPUs (Intel Xeon).", "r²SCAN single point with independent-particle optics (8 atoms, 8×8×8 k-mesh, 44 bands, k·p interpolation between the k-points): 31 s on 4 vCPUs (Intel Xeon).", "r²SCAN single point with independent-particle optics (8 atoms, 8×8×8 k-mesh, 1 k-point for the optics, 16 empty bands): 18 s on 4 vCPUs (Intel Xeon).", "Together these used 6.5 vCPU-minutes."]}}